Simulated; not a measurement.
{"formula": "Y12Co6Cu", "space_group": "Im-3", "property": "magnetocrystalline anisotropy and orbital moments", "method": {"name": "r²SCAN with spin–orbit coupling, by second variation with a local stand-in for r²SCAN's exchange–correlation kernel in the spins' response", "program": "dft", "known_error": "We haven't tested its orbital moments against measurements."}, "notes": ["Orbital moments are means over a site's atoms, within atomic spheres, in second variation, and positive where parallel to the atom's spin.", "The finest k-mesh has 125 points, with 241 empty bands and a smearing of 0.1 eV.", "The remaining notes are on the crystal's structure and ground state.", "r²SCAN puts the magnetic metals Cr, Fe and Co too low in energy beside many of their compounds, so one that has been made can seem unstable, most of all where that element is among its competing phases.", "r²SCAN can give a metal moments that are too large, or that the real one lacks, and can choose the wrong order."], "values": {"anisotropy_constant_MJ_per_m3": null, "spin_magnetisation_T": 0.07, "orbital_moments_μB": {"spins along a": {"Y": -0.003, "Co": 0.04, "Cu": -0.007}}}, "structure": {"cell": {"a": 9.655}, "sites": [["Y", "24g", 0, 0.1925, 0.3003], ["Co", "12e", 0.1118, 0, 0.5], ["Cu", "2a", 0, 0, 0]], "relaxed_in": "r²SCAN", "starting_structure": "a calculated one from the Alexandria database"}, "ground_state": {"method": "r²SCAN", "program": "dft", "energy_above_hull_meV_per_atom": 63, "magnetic_order": "ferromagnetic"}, "notes_on_the_results": {"notes": ["Spin–orbit coupling is added to the collinear state by second variation. In r²SCAN the spin moments within atomic spheres are Y −0.09, Co 0.91, Cu 0.18 μB.", "The crystal and its order are cubic, so to second order in the coupling no direction is favoured. The fourth-order constant that is left isn't calculated. In a metal it is usually some hundredths of a MJ/m³, but can be much more where an atom has a large orbital moment."]}, "run_times": {"this_property": ["r²SCAN single point with force-theorem magnetic anisotropy (19 atoms, 5×5×5 k-mesh, spin-polarised): 84 s on 16 vCPUs (AMD EPYC)."]}}